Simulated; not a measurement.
{"formula": "MgS", "space_group": "F-43m", "property": "pair of antisites", "of": {"defect": "Mg and S on each other's sites", "charge": 0}, "method": {"name": "r²SCAN supercell, relaxed in a fixed cell", "program": "dft", "known_error": "It wasn't checked against measurement; in seven tests a larger cell changed it by up to 0.34 eV, and may change it by more where the two atoms aren't neighbours or leave their sites."}, "notes": ["DFT relaxed at least one pair, and any others may have been relaxed only by a learned potential (PET-OMat).", "Only the neutral defect was calculated, though in a crystal with a gap a charged one may cost less.", "The remaining notes are on the crystal's structure and ground state.", "The gap in r²SCAN is typically 20 to 30% too narrow, by our tests."], "caution": "Some of these results are doubtful; see the notes after them.", "structure": {"cell": {"a": 5.663}, "sites": [["Mg", "4a", 0, 0, 0], ["S", "4c", 0.25, 0.25, 0.25]], "relaxed_in": "r²SCAN", "starting_structure": "a calculated one from the Open Quantum Materials Database"}, "values": {"energy_to_exchange_two_nearby_atoms_eV": null}, "ground_state": {"method": "r²SCAN", "program": "dft", "energy_above_hull_meV_per_atom": 31, "magnetic_order": "none"}, "notes_on_the_results": {"notes": ["Its energy isn't settled. No pair that was calculated stays exchanged: on relaxing, an atom goes back to its own site.", "The remaining notes are on the crystal's structure and ground state.", "The crystal lies 31 meV per atom above another structure of this formula, a measured one (COD 9008672) in space group Fm-3m."]}, "run_times": {"this_property": ["The learned potential PET-OMat, relaxations of a supercell with an antisite pair, 2 runs (64 atoms, 1 defect position): 25 to 40 s each on 16 vCPUs.", "r²SCAN relaxation in a fixed cell, 2 runs (64 atoms, 4 k-points): 48 s (21 steps) and 65 s (30 steps) on 16 vCPUs (AMD EPYC).", "r²SCAN single point, 4 runs (64 atoms, 4 k-points, spin-polarised): 15 to 26 s each on 16 vCPUs, summing to 79 s.", "r²SCAN single point, 2 runs (2 atoms): 5 s (128 k-points) and 6 s (864 k-points) on 4 vCPUs (AMD EPYC).", "Together these used 69 vCPU-minutes.", "Its runs, timed or not, include those on the perfect crystal."]}}